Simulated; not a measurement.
{"formula": "Rb4Pb9", "space_group": "P2_1/m", "property": "refractive index and optical absorption", "method": {"name": "r²SCAN by independent particles, moved to HSE06's gap, without excitons, local fields, phonons or spin–orbit coupling", "program": "dft", "known_error": "In our tests on 54 crystals with direct gaps over 1.2 eV, it missed the refractive index measured below the gap by 3% on average, while Abbe numbers were about a quarter too high, and absorption near the edge was often only half the measured."}, "notes": ["If p, d or f levels of Pb form a band edge, spin–orbit coupling mixes them, which can brighten a weak or forbidden transition, though not one that parity forbids, and can shrink the spread between polarisations.", "Coordinates of k are in the reciprocal axes of the conventional cell.", "The remaining notes are on the crystal's structure and ground state.", "Without spin–orbit coupling, the gap in r²SCAN of a compound of Pb, Bi or Po can be far wider than the real one, as it is in PbTe and Bi₂Te₃."], "caution": "Some of these results are doubtful; see the notes after them.", "values": {"refractive_index_at_long_wavelengths": 3.91, "electronic_permittivity": 15.3, "refractive_index_at_589_nm": 4.29, "refractive_index_at_589_nm_by_polarisation": {"at 28° from c": 3.88, "along b": 4.49, "at 15° from a": 4.5}, "birefringence_at_long_wavelengths": 0.37, "birefringence_at_589_nm": 0.614, "abbe_number": null, "onset_of_direct_absorption_at_1_per_μm_eV": 0.78, "onset_above_band_gap_eV": 0.18, "onset_of_direct_absorption_at_10_per_μm_eV": 1.22, "direct_absorption_at_589_nm_per_μm": 48, "efficiency_of_an_ideal_solar_cell_0.5_μm_thick_by_direct_absorption_percent": 17.3}, "structure": {"cell": {"a": 9.954, "b": 13.725, "c": 16.587, "beta": 102.84}, "sites": [["Rb", "2e", 0.1279, 0.25, 0.2049], ["Rb", "2e", 0.2619, 0.25, 0.5666], ["Rb", "4f", 0.0509, -0.0018, 0.3661], ["Rb", "4f", 0.3244, 0.5992, 0.9059], ["Rb", "4f", 0.378, 0.5735, 0.2159], ["Pb", "2e", 0.4392, 0.25, 0.9243], ["Pb", "2e", 0.5164, 0.25, 0.2505], ["Pb", "2e", 0.8326, 0.25, 0.3144], ["Pb", "2e", 0.8612, 0.25, 0.5048], ["Pb", "2e", 0.9526, 0.25, 0.9713], ["Pb", "2e", 0.948, 0.25, 0.7599], ["Pb", "4f", 0.0101, 0.065, 0.8773], ["Pb", "4f", 0.237, 0.1369, 0.7848], ["Pb", "4f", 0.2498, 0.136, 0.0211], ["Pb", "4f", 0.3076, 0.5702, 0.6209], ["Pb", "4f", 0.3923, 0.1333, 0.3799], ["Pb", "4f", 0.3883, 0.6345, 0.4545]], "relaxed_in": "r²SCAN", "starting_structure": "a measured one from the Crystallography Open Database"}, "ground_state": {"method": "r²SCAN", "program": "dft", "energy_above_hull_meV_per_atom": 0, "magnetic_order": "none"}, "notes_on_the_results": {"notes": ["Every transition is moved up by 0.03 eV, which makes the least direct gap 0.61 eV, as in HSE06. That is also its band gap, to within 0.02 eV.", "The transition across r²SCAN's least direct gap, at the zone-boundary point k = (0.5, 0, −0.5), is weak: its Kane energy 2|p|²/m is 0.14 eV, as a mean over polarisations. The first transition at that point whose mean Kane energy is 1 eV or more lies 0.64 eV higher.", "Some polarisation reaches 1 per μm at 0.75 eV, and at 0.97 eV all of them do, a spread of 0.23 eV. The first polarisation lies nearly perpendicular to the ab plane and the last along a, 88° apart.", "Up to 8 eV, the mean ε₂, smoothed by 0.1 eV, has a peak of 21 at 2.6 eV.", "Light of 589 nm lies above the direct gap, so the index there is the real part of a complex one, which we haven't tested and which can change fast with the wavelength. The mean index doesn't rise from 656 nm to 486, where it is 4.28 and 3.83, so it has no Abbe number.", "Sunlight (AM1.5G) offers 62.1 mA/cm² above the band gap of 0.60 eV, of which a film 500 nm thick on a mirror, with no reflection at its front, absorbs 56.5. With only the radiative loss of a perfect absorber with that gap, a film's efficiency would be 17.3%.", "Spin–orbit coupling, which is left out, widens the least direct gap by 0.11 eV, and may move the onsets by as much.", "The onsets share the error of HSE06's gap. In our tests on 27 semiconductors to which it gave under 1 eV, HSE06 missed the measured gap by 0.2 eV on average.", "The remaining notes are on the crystal's structure and ground state.", "Its volume ends 6% larger than in the measured structure from which it began, which is beyond the usual error.", "The ground state's band edges weren't searched for again with spin–orbit coupling, so its gap with that may be too wide."]}, "run_times": {"this_property": ["HSE06 single point with band energies (52 atoms, 2 k-points, bands at 3 k-points): 2.4 min on 32 vCPUs (Intel Xeon).", "r²SCAN single point with independent-particle optics (52 atoms, 16 k-points, 686 bands, k·p interpolation between the k-points): 6.2 min on 16 vCPUs (Intel Xeon).", "r²SCAN single point with independent-particle optics (52 atoms, 16 k-points, 1 k-point for the optics, 92 empty bands): 3.1 min on 16 vCPUs (Intel Xeon).", "Together these used 3.8 vCPU-hours."]}}